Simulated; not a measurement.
{"formula": "RbSrPuBr6", "space_group": "P-31c", "property": "magnetic ordering temperature, exchange couplings and magnons", "method": {"name": "r²SCAN+U (U = 1 eV on Pu) fit to collinear orders' energies, with a classical Monte Carlo", "program": "The DFT code and UppASD 6.0.2", "known_error": "Our tests had too few crystals with such spins to give its error."}, "notes": ["These values belong to the calculated collinear order, which may well not be the real one, and another order would have others.", "The couplings are from the energies of collinear orders, with the relaxed crystal held. 9 runs were made, in cells of up to 36 atoms. The k-meshes have 9 to 18 points. The order's distortion, which is averaged out of the structure, is left out of these runs too. It lowers the calculated order, so the model can understate that order's stability and its ordering temperature.", "The remaining notes are on the crystal's structure and ground state.", "With spin–orbit coupling a gap in r²SCAN+U is usually too narrow, so it needn't be nearer the real one than the gap without.", "r²SCAN+U can choose the wrong magnetic order, or give one to a crystal that really has none."], "caution": "Some of these results are doubtful; see the notes after them.", "values": {"curie_temperature_K": null}, "structure": {"cell": {"a": 7.785, "c": 14.358}, "sites": [["Rb", "2b", 0, 0, 0], ["Sr", "2c", "1/3", "2/3", 0.25], ["Pu", "2d", "2/3", "1/3", 0.25], ["Br", "12i", 0.0154, 0.3763, 0.6348]], "relaxed_in": "r²SCAN+U (U = 1 eV on Pu)", "starting_structure": "a calculated one from the Alexandria database"}, "ground_state": {"method": "r²SCAN+U", "program": "dft", "energy_above_hull_meV_per_atom": 19, "magnetic_order": "ferromagnetic", "kind_of_order_is_decided_in_this_method": false}, "notes_on_the_results": {"notes": ["The fit is too poor for any of the figures below to be given as a value. Such a misfit comes from couplings of more than two spins, from orbitals that are filled differently in different orders, or from longer couplings than could be fitted.", "They are fitted to E = −Σ J e·e over pairs of unit vectors, so a positive J favours parallel spins. There are 2 couplings, out to 8.5 Å, which take in those of longer bonds. Of the couplings, 1 is too small to tell from none, and taken as none. The fit misses the energies by 0.00 meV per spin, where those energies span 0.01 meV per spin. The spins are Pu 5.0 μB, by the orders' net moments. Spin–orbit coupling is left out, and the functional describes the f moments of Pu badly, so what follows may be far from the truth.", "No coupling reaches 0.01 meV, so its spins are as good as free, and there are no values.", "The remaining notes are on the crystal's structure and ground state.", "The ground state's moments on plutonium are the spins alone, without the orbital moments that spin–orbit coupling brings. The real moments on plutonium, and their order, may be quite different, or they may vanish.", "The magnetic order is undecided, since the lowest states are too close to rank with confidence. The spins lie 7.8 Å or more apart and hardly couple, so they would be paramagnetic at all but the lowest temperatures.", "An order of the f orbitals strains the crystal by up to 0.3% and shifts atoms by up to 0.02 Å, which is averaged out in the structure that is given."]}, "run_times": {"this_property": ["r²SCAN+U single point, 2 runs (18 atoms, 18 k-points, spin-polarised): 4.0 to 6.1 min each on 4 vCPUs (Intel Xeon).", "r²SCAN+U single point, 7 runs (36 atoms, spin-polarised): from 94 s (9 k-points) to 3.0 min (12 k-points) on 16 vCPUs (Intel Xeon), summing to 15 min.", "Together these used 4.8 vCPU-hours."]}}